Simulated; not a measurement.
{"formula": "MgTiCo4", "space_group": "F-43m", "property": "surface energy and work function", "of": {"face": "(1 0 0)", "termination": "half a plane of Mg, with 2 Co at 0.84 Å beneath it as cut"}, "method": {"name": "r²SCAN on a slab", "program": "dft", "known_error": "In our r²SCAN tests on four faces of Fe and Ni, work functions were 0.25 to 1.0 eV too low, and Fe's mean surface energy matched measurement; other magnets' are untested."}, "notes": ["The slab was started in the crystal's magnetic order, and no other was tried at the face.", "The surface stress is rough: in our test on one face of a metal, it went from 0.8 to 1.9 N/m with the mesh and the thickness.", "The moments are sizes, for each element's outermost atoms, however deep those lie. Each is within a sphere whose radius is about 0.4 of its atom's shortest bond, so a change in that bond at the face changes the value by that alone.", "The cut leaves half of one plane on each side, and a face that ends in a whole plane can have very different values.", "The cut breaks 26.4 Mg–Co (2.79 Å), 17.6 Co–Co (2.37 Å), 17.6 Ti–Co (2.79 Å) and 8.8 Mg–Ti (2.92 Å) bonds per nm², for the two new faces together.", "The slab is bare and stoichiometric. A learned potential (PET-OMat) chose its cut and starting positions, from which r²SCAN relaxed it. A reconstruction may have been missed, and no other thickness was tried.", "The remaining notes are on the crystal's structure and ground state.", "r²SCAN puts the magnetic metals Cr, Fe and Co too low in energy beside many of their compounds, so one that has been made can seem unstable, most of all where that element is among its competing phases.", "r²SCAN can give a metal moments that are too large, or that the real one lacks, and can choose the wrong order."], "structure": {"cell": {"a": 6.738}, "sites": [["Mg", "4a", 0, 0, 0], ["Ti", "4c", 0.25, 0.25, 0.25], ["Co", "16e", 0.6246, 0.6246, 0.6246]], "relaxed_in": "r²SCAN", "starting_structure": "a calculated one from the Alexandria database", "slab": {"atoms": 48, "thickness_A": 13.5, "surface_cell": {"a": 6.74, "b": 6.74, "gamma": 90.0}}}, "values": {"surface_energy_J_per_m2": 2.2, "work_function_eV": 3.91, "tensile_surface_stress_averaged_over_directions_N_per_m": 2.2, "outer_atoms_move_out_from_slab_middle_A": {"Mg": 0.02}, "moment_within_spheres_of_topmost_atoms_μB": {"Co": 1.82, "Ti": 1.03}, "their_moment_within_spheres_in_the_crystal_μB": {"Co": 1.71, "Ti": 0.82}}, "ground_state": {"method": "r²SCAN", "program": "dft", "energy_above_hull_meV_per_atom": 26, "magnetic_order": "ferrimagnetic"}, "notes_on_the_results": {"notes": ["Another cut of this face gives 2.17 J/m², as the mean of its two sides."]}, "run_times": {"this_property": ["The learned potential PET-OMat, first guess at the structure, which DFT may not use (6 atoms): 12 s on 4 vCPUs (AMD EPYC).", "The learned potential PET-OMat, screening and relaxations of candidate slabs, 3 runs (at most 96 atoms): from 40 s (1 face) to 1.9 min (7 faces) on 16 vCPUs, summing to 3.4 min.", "r²SCAN relaxation in a fixed cell, 6 runs (spin-polarised, cell with vacuum): from 35 s (18 atoms, 64 k-points, 5 steps) to 11 min (36 atoms, 40 k-points, 7 steps) on 16 vCPUs (Intel Xeon), summing to 25 min.", "r²SCAN single point, 8 runs (spin-polarised): from 31 s (18 atoms, 144 k-points, cell with vacuum) to 3.6 min (30 atoms, 108 k-points, cell with vacuum) on 16 vCPUs, summing to 14 min.", "r²SCAN single point, 3 runs (6 atoms, spin-polarised): from 93 s (2,448 k-points) to 2.9 min (3,024 k-points) on 4 vCPUs (AMD EPYC), summing to 6.0 min.", "Together these used 12 vCPU-hours.", "These runs were for 6 cuts of its faces together."]}}